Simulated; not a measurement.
{"material": "amorphous Hf₀.₉Mg₀.₁O₁.₉ on SiGe₃", "family": "amorphous insulators on silicon, germanium and other cubic channels", "design": {"channel": "SiGe3", "host": "Hf", "guest": "Mg", "share": 0.1, "nitrogen": 0}, "what": "one cell of amorphous Hf₀.₉Mg₀.₁O₁.₉", "formula": "Hf32Mg4O68", "method": "Quenched from the melt with the learned potential PET-MAD, which also gave the vibrations, and relaxed with its cell in r²SCAN (our DFT code). The gap with vibrations is from one snapshot, so its difference from the gap at rest is noisy. A gap is at Γ. It passes over one filled level for every 20 anions, and up to as many empty ones that are spread over fewer than ten atoms. The optical permittivity is from r²SCAN in VASP.", "check_against_measurements": {"summary": "This method failed its check, against internal photoemission from one group on 12 channels and photoemission from seven groups on silicon. Between channels, a change in the insulator's conduction edge over the channel's valence edge was 0.68 eV off (root mean square), where 0.5 was allowed and predicting no change gives 0.70. A change of insulator was 0.69 eV off for electrons, against 0.64, and 0.87 for holes, against 0.92. Without silica, both were about twice as far off as predicting no change. Against internal photoemission, the conduction edges of insulators other than silica lay 0.5 eV too low on silicon, on average, and 0.5 eV too high on germanium. Barriers for holes were 0.7 eV too high on average, and Al₂O₃'s and HfO₂'s on silicon 0.9 to 2.3 eV too high. Nine of the alloy channels weren't compared, SiGe among them. The channel's gap, which the barrier for electrons subtracts, is unchecked, as are the density, the permittivity and the bonds.", "properties": {}}, "caveats": ["By our own rule, a cell is partly crystallised if its cations' strongest Bragg peak is over half a perfect crystal's. Glassy ones have 0.15 to 0.4 of it, and some lie between.", "The hybrid's gaps of these glasses can miss those of real films by about 2 eV either way. Silica's is 9.9 eV against a measured 8.9 (Afanas'ev and Stesmans, 2000)."], "quench_ps": 13.8, "partly_crystallised": false, "density_g_cm3": 8.739, "optical_permittivity_zz": 4.077, "gap_ev": {"r2scan": 4.594, "hse06": 5.696, "dielectric_dependent_pbe0": 6.414, "dielectric_dependent_pbe0_with_vibrations": 5.779}, "cations": {"Hf": {"anions_around": 6.438, "median_bond_angstrom": 2.111}, "Mg": {"anions_around": 5.25, "median_bond_angstrom": 2.068}}, "largest_force_left_ev_angstrom": 0.02, "structure_from_learned_potential": {"lattice_angstrom": [[10.951, 0.0, 0.0], [0.0, 10.951, 0.0], [0.0, 0.0, 10.951]], "sites_fractional": [["O", 0.2694, 0.6673, 0.3822], ["Hf", 0.5717, 0.3498, 0.4175], ["Hf", 0.2995, 0.9928, 0.1276], ["Hf", 0.0103, 0.3037, 0.4686], ["O", 0.6166, 0.5671, 0.7385], ["O", 0.5695, 0.2385, 0.2651], ["O", 0.9415, 0.3206, 0.6411], ["Hf", 0.5274, 0.7654, 0.1386], ["Hf", 0.5577, 0.1731, 0.6669], ["Mg", 0.7083, 0.2313, 0.9273], ["O", 0.6006, 0.1835, 0.4857], ["O", 0.878, 0.0528, 0.6753], ["Hf", 0.9921, 0.2559, 0.0335], ["Hf", 0.2357, 0.6436, 0.1927], ["O", 0.2938, 0.8669, 0.5959], ["O", 0.3785, 0.1568, 0.5925], ["O", 0.9275, 0.1308, 0.4481], ["O", 0.2197, 0.9097, 0.9693], ["Hf", 0.7619, 0.9423, 0.7677], ["O", 0.9652, 0.4678, 0.39], ["Hf", 0.2389, 0.045, 0.5544], ["Hf", 0.5219, 0.0697, 0.3256], ["O", 0.5223, 0.9541, 0.1786], ["O", 0.5468, 0.7391, 0.5141], ["O", 0.9212, 0.8998, 0.3846], ["Mg", 0.299, 0.8385, 0.401], ["O", 0.8952, 0.2788, 0.8632], ["Mg", 0.5081, 0.0082, 0.9107], ["O", 0.3252, 0.4635, 0.7053], ["Hf", 0.6684, 0.6875, 0.8674], ["O", 0.6031, 0.3913, 0.9555], ["O", 0.6433, 0.0851, 0.8198], ["Hf", 0.7949, 0.5052, 0.3252], ["O", 0.1194, 0.9846, 0.1546], ["O", 0.435, 0.961, 0.4467], ["O", 0.1452, 0.2133, 0.5845], ["O", 0.3348, 0.8213, 0.1961], ["Hf", 0.894, 0.7634, 0.2429], ["O", 0.8987, 0.9392, 0.1648], ["O", 0.2058, 0.4729, 0.2484], ["O", 0.3865, 0.3225, 0.1163], ["O", 0.6632, 0.5064, 0.4678], ["Hf", 0.9629, 0.718, 0.704], ["O", 0.6149, 0.8106, 0.7412], ["O", 0.0267, 0.0982, 0.9248], ["O", 0.97, 0.757, 0.0614], ["Hf", 0.0222, 0.0399, 0.3028], ["O", 0.0735, 0.6962, 0.5663], ["O", 0.6343, 0.4624, 0.2192], ["Hf", 0.7248, 0.9539, 0.0992], ["O", 0.1192, 0.2176, 0.3415], ["O", 0.1782, 0.6182, 0.0158], ["Hf", 0.7038, 0.6651, 0.5553], ["O", 0.062, 0.6885, 0.2744], ["O", 0.3736, 0.4577, 0.929], ["O", 0.3781, 0.0931, 0.9947], ["O", 0.5996, 0.6212, 0.026], ["O", 0.5005, 0.3588, 0.6012], ["O", 0.0319, 0.4279, 0.0459], ["Hf", 0.1135, 0.5891, 0.4311], ["O", 0.7165, 0.0402, 0.315], ["O", 0.8279, 0.9623, 0.9435], ["O", 0.6397, 0.9973, 0.602], ["O", 0.9364, 0.1692, 0.1917], ["O", 0.0534, 0.8342, 0.8196], ["Hf", 0.5047, 0.4228, 0.7841], ["Hf", 0.3092, 0.2581, 0.9519], ["Hf", 0.307, 0.3354, 0.5736], ["Hf", 0.7544, 0.2153, 0.2207], ["O", 0.5927, 0.8526, 0.9816], ["O", 0.1779, 0.2291, 0.0888], ["Hf", 0.2581, 0.2967, 0.2509], ["Mg", 0.7418, 0.4812, 0.0564], ["O", 0.3063, 0.706, 0.7997], ["Hf", 0.4879, 0.8779, 0.6123], ["O", 0.4182, 0.6105, 0.1647], ["Hf", 0.2325, 0.5561, 0.843], ["O", 0.1608, 0.4267, 0.5062], ["O", 0.1694, 0.9737, 0.4025], ["O", 0.0463, 0.5763, 0.8122], ["Hf", 0.8274, 0.4174, 0.7508], ["O", 0.4139, 0.9565, 0.771], ["O", 0.8077, 0.6765, 0.3963], ["Hf", 0.9836, 0.588, 0.9942], ["O", 0.8174, 0.5362, 0.9044], ["O", 0.8094, 0.319, 0.0799], ["O", 0.6759, 0.315, 0.7403], ["O", 0.3475, 0.1148, 0.2612], ["O", 0.4438, 0.2465, 0.8108], ["O", 0.8251, 0.7647, 0.8323], ["Hf", 0.812, 0.9972, 0.4956], ["O", 0.8217, 0.8278, 0.6032], ["O", 0.1636, 0.2834, 0.8396], ["O", 0.6755, 0.1233, 0.0712], ["Hf", 0.0329, 0.1781, 0.7514], ["Hf", 0.497, 0.4606, 0.0923], ["Hf", 0.2421, 0.8773, 0.7911], ["O", 0.777, 0.3233, 0.3689], ["O", 0.847, 0.5752, 0.6509], ["O", 0.8538, 0.5805, 0.1635], ["O", 0.3805, 0.3445, 0.3988], ["O", 0.1511, 0.0275, 0.7138], ["O", 0.6996, 0.7883, 0.1977], ["Hf", 0.0216, 0.9251, 0.9949]]}, "structure_after_r2scan": {"lattice_angstrom": [[10.682, 0.136, -0.09], [0.136, 11.166, -0.235], [-0.09, -0.235, 10.994]], "sites_fractional": [["O", 0.2758, 0.6739, 0.3848], ["Hf", 0.5857, 0.3419, 0.4409], ["Hf", 0.2985, 0.9936, 0.1196], ["Hf", 0.9997, 0.3128, 0.4636], ["O", 0.6159, 0.5512, 0.7495], ["O", 0.5669, 0.2385, 0.2888], ["O", 0.9359, 0.3232, 0.6387], ["Hf", 0.5246, 0.7666, 0.1319], ["Hf", 0.5647, 0.1643, 0.6711], ["Mg", 0.709, 0.2288, 0.9241], ["O", 0.6523, 0.182, 0.5069], ["O", 0.8738, 0.053, 0.6746], ["Hf", 0.9928, 0.2562, 0.0327], ["Hf", 0.2381, 0.6469, 0.1991], ["O", 0.292, 0.8715, 0.5864], ["O", 0.3882, 0.1468, 0.5825], ["O", 0.9258, 0.1389, 0.4477], ["O", 0.2212, 0.9104, 0.9629], ["Hf", 0.7676, 0.9318, 0.7647], ["O", 0.9676, 0.4786, 0.3892], ["Hf", 0.2351, 0.0478, 0.5533], ["Hf", 0.5163, 0.0666, 0.3181], ["O", 0.5113, 0.9574, 0.1666], ["O", 0.5404, 0.7319, 0.5071], ["O", 0.9082, 0.9117, 0.3868], ["Mg", 0.2983, 0.8437, 0.3922], ["O", 0.8987, 0.285, 0.8601], ["Mg", 0.509, 0.0093, 0.9094], ["O", 0.3227, 0.4575, 0.7097], ["Hf", 0.6676, 0.6853, 0.867], ["O", 0.6026, 0.3892, 0.9581], ["O", 0.6458, 0.0778, 0.8183], ["Hf", 0.7948, 0.5099, 0.3219], ["O", 0.1167, 0.9956, 0.1496], ["O", 0.4454, 0.9535, 0.4342], ["O", 0.1449, 0.2139, 0.5845], ["O", 0.3276, 0.8225, 0.1916], ["Hf", 0.892, 0.7679, 0.246], ["O", 0.8974, 0.9384, 0.1666], ["O", 0.2123, 0.4789, 0.2569], ["O", 0.392, 0.3253, 0.1221], ["O", 0.6647, 0.5058, 0.4662], ["Hf", 0.9643, 0.7105, 0.7058], ["O", 0.6217, 0.7949, 0.7269], ["O", 0.0212, 0.0977, 0.9226], ["O", 0.9792, 0.7594, 0.0672], ["Hf", 0.0126, 0.0446, 0.299], ["O", 0.0867, 0.6828, 0.5777], ["O", 0.6467, 0.4441, 0.2071], ["Hf", 0.7189, 0.9606, 0.1017], ["O", 0.1133, 0.2278, 0.3374], ["O", 0.1834, 0.6132, 0.0208], ["Hf", 0.7064, 0.6712, 0.5534], ["O", 0.0614, 0.6897, 0.2833], ["O", 0.3709, 0.4556, 0.9336], ["O", 0.3741, 0.0945, 0.9922], ["O", 0.5937, 0.6218, 0.0225], ["O", 0.5031, 0.3461, 0.6084], ["O", 0.0259, 0.4291, 0.0497], ["Hf", 0.1259, 0.5849, 0.4322], ["O", 0.7114, 0.0486, 0.2936], ["O", 0.8247, 0.9616, 0.945], ["O", 0.638, 0.9873, 0.6025], ["O", 0.9276, 0.1687, 0.1858], ["O", 0.0472, 0.841, 0.8143], ["Hf", 0.5046, 0.415, 0.7913], ["Hf", 0.3108, 0.2585, 0.9557], ["Hf", 0.3047, 0.3286, 0.5768], ["Hf", 0.7442, 0.2284, 0.2114], ["O", 0.5915, 0.8498, 0.9761], ["O", 0.1792, 0.235, 0.0916], ["Hf", 0.2598, 0.3012, 0.2559], ["Mg", 0.7444, 0.4782, 0.0521], ["O", 0.3028, 0.7071, 0.7986], ["Hf", 0.4875, 0.8734, 0.6047], ["O", 0.4265, 0.6147, 0.1769], ["Hf", 0.2344, 0.561, 0.8444], ["O", 0.1604, 0.4237, 0.5076], ["O", 0.1664, 0.9812, 0.3968], ["O", 0.046, 0.5758, 0.8186], ["Hf", 0.8214, 0.4196, 0.7524], ["O", 0.4162, 0.9467, 0.7701], ["O", 0.8005, 0.6806, 0.3934], ["Hf", 0.9842, 0.5885, 0.0008], ["O", 0.8163, 0.538, 0.9065], ["O", 0.8076, 0.3152, 0.0704], ["O", 0.6772, 0.3064, 0.7489], ["O", 0.3439, 0.1187, 0.2573], ["O", 0.443, 0.2413, 0.8119], ["O", 0.8271, 0.7596, 0.8408], ["Hf", 0.8039, 0.0216, 0.4973], ["O", 0.8314, 0.818, 0.6108], ["O", 0.1614, 0.2772, 0.8441], ["O", 0.6635, 0.1266, 0.0659], ["Hf", 0.029, 0.1797, 0.7505], ["Hf", 0.4941, 0.4634, 0.0936], ["Hf", 0.2395, 0.8775, 0.7835], ["O", 0.7948, 0.3279, 0.3673], ["O", 0.8415, 0.5733, 0.6536], ["O", 0.8508, 0.5869, 0.1631], ["O", 0.3834, 0.339, 0.4095], ["O", 0.1494, 0.0296, 0.7113], ["O", 0.6958, 0.7969, 0.1964], ["Hf", 0.0168, 0.9267, 0.9936]]}, "run_times": ["r²SCAN and HSE06 on the channel's crystal in our DFT code (8 atoms): 227 s on 16 vCPUs (AMD EPYC).", "melt, quench and vibrations of the glass with PET-MAD, 6 runs (104 atoms): 1,799 to 2,653 s each on 4 vCPUs (AMD EPYC).", "r²SCAN relaxation of the glass in our DFT code, 6 runs (104 atoms): 200 to 712 s each on 16 vCPUs (AMD EPYC).", "levels of the glass in our DFT code, once with HSE06 and twice with dielectric-dependent PBE0, 6 runs (104 atoms): 451 to 629 s each on 16 vCPUs (AMD EPYC).", "melt and quench of the insulator on the channel with PET-MAD, 10 runs (223 atoms): 911 to 1,420 s each on 16 vCPUs (AMD EPYC, Intel Xeon).", "r²SCAN relaxation of the stack in our DFT code, 10 runs (223 atoms): 281 to 754 s each on 16 vCPUs (Intel Xeon)."]}